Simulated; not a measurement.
{"formula": "Cs3CdIn3Br8", "space_group": "R-3m", "property": "Bader charges", "method": {"name": "r²SCAN+rVV10, with Bader's analysis of the density", "program": "our DFT code", "known_error": "In our tests on over 100 crystals, our DFT code's and VASP's mean charges of an element differed by 0.01 e in the median, and by about 0.3 e at most, in perchlorates, where our DFT code's match a calculation with all the electrons."}, "notes": ["Sites are numbered by element in the order of the structure's list, and are given only where an element's atoms differ by 0.05 e or more.", "A Bader charge is not an oxidation state: in a salt it's usually smaller, and in an alloy it also counts how the atoms share the space.", "Our own script averages the atoms' charges, and gives any maximum of the density on a bond between two like atoms of a non-metal or metalloid to those atoms.", "The remaining notes are on the crystal's structure and ground state.", "The gap of a halide in r²SCAN+rVV10 is typically 25 to 35% too narrow, by our tests."], "structure": {"cell": {"a": 9.914, "c": 22.078}, "sites": [["Cs", "9d", 0.5, 0, 0.5], ["Cd", "3b", 0, 0, 0.5], ["In", "9e", 0.5, 0, 0], ["Br", "6c", 0, 0, 0.2595], ["Br", "18h", 0.1331, 0.8669, 0.5745]], "relaxed_in": "r²SCAN+rVV10", "starting_structure": "a calculated one from the Alexandria database"}, "values": {"mean_charges_e": {"Cs": 0.84, "Cd": 1.1, "In": 0.72, "Br": -0.72}, "charges_of_unlike_sites_e": {"Br1": -0.77, "Br2": -0.71}, "mean_basin_volumes_Å3": {"Cs": 39.2, "Cd": 17.5, "In": 33.3, "Br": 40.8}}, "ground_state": {"method": "r²SCAN+rVV10", "program": "our DFT code", "energy_above_hull_meV_per_atom": 98, "magnetic_order": "none"}, "notes_on_the_results": {"notes": ["The basins leave out 10% of the cell, where the density is under 0.001 electrons per bohr³."]}, "run_times": {"this_property": ["Our DFT code, r²SCAN+rVV10 single point with Bader charges (15 atoms, 4×4×4 k-mesh): 52 s on 4 vCPUs (Intel Xeon)."]}}